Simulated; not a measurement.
{"formula": "TiO2", "space_group": "P4_2/mnm", "property": "point defect", "of": {"defect": "Si on O's site"}, "method": {"name": "HSE06 supercell at one k-point, with the atoms relaxed from where r²SCAN left them after a search in PBEsol, and corrected for its size, with r²SCAN's changes of energy in a larger supercell of 192 atoms", "program": "VASP 6.6.1, with our DFT code for the band gap and the permittivities, and pydefect 0.10.1 for the correction", "known_error": "This sort of defect wasn't checked systematically, but donors' levels deeper than 0.1 eV were 0.3 eV from measured ones on average, and anion vacancies' 0.5 eV; those tests had no larger supercell and no relaxation in the hybrid. This method failed a later check on impurities of many sorts, though it would have passed without the cases in Ge. It missed 11 of 52 measured levels, and we allowed at most a fifth. With each missed one put at a band edge, it was off by 17% of the gap on average, and a guess of mid-gap by 24%. That leaves out 54 more, which it hadn't settled or hadn't been run for. Of the 33 in hosts other than Ge it missed 2, and was off by 9%, against that guess's 24%."}, "notes": ["Charges from +4 to −2 were calculated, in a supercell of 78 atoms whose images lie 9.7 Å apart. There, at one mean-value k-point, away from Γ, VASP relaxed 24 defect structures with PBEsol, and then, with r²SCAN, the best at each charge that the defect held. A relaxation stops, often at its first step in the second functional, once it is predicted to gain under 4 meV more in the first or 8 meV in the second, and that gain is counted. One that runs out of steps may have up to 50 meV left. The size correction (after Kumagai and Oba) uses a static permittivity of over 200.", "In such a compound of Ti, HSE06's gap may be too wide as well as too narrow, and the levels' depths err with it.", "The remaining notes are on the crystal's structure and ground state.", "A real form can lie above another if it is made at high pressure or temperature. DFT can also misrank two forms, as r²SCAN puts rutile above anatase, and hcp Co above bcc.", "The gap in r²SCAN is typically 20 to 30% too narrow, by our tests."], "caution": "Some of these results are doubtful; see the notes after them.", "values": {"host_band_gap_eV": 3.4, "stable_charges": null, "transition_levels": [{"charges": "+4/+3", "above_valence_band_eV": 3.15, "below_conduction_band_eV": 0.25}, {"charges": "+3/+2", "above_valence_band_eV": null, "below_conduction_band_eV": null}, {"charges": "+2/+1", "above_valence_band_eV": null, "below_conduction_band_eV": null}, {"charges": "+1/0", "above_valence_band_eV": null, "below_conduction_band_eV": null}], "capture_of_a_carrier": {"charge_before": 3, "captures": "hole", "zero_phonon_line_eV": 3.15, "relaxation_energy_eV": 0.85, "mean_phonon_energy_meV": 85, "huang_rhys_factor": 10.1, "classical_barrier_to_nonradiative_capture_eV": 1.56, "emission_peak_if_radiative_eV": 2.3, "emission_width_at_300_K_eV": 0.66}}, "structure": {"cell": {"a": 4.597, "c": 2.954}, "sites": [["Ti", "2a", 0, 0, 0], ["O", "4f", 0.3046, 0.3046, 0]], "relaxed_in": "r²SCAN", "starting_structure": "a measured one from the Crystallography Open Database"}, "ground_state": {"method": "r²SCAN", "program": "our DFT code", "energy_above_hull_meV_per_atom": 14, "magnetic_order": "none"}, "notes_on_the_results": {"notes": ["VASP then relaxed the perfect cell and two of the defect's structures in HSE06, on the same lattice. The perfect cell's atoms moved by up to 0.01 Å, which gained 0.03 eV, and the defect's structures were given the same moves beforehand. The valence-band top is the perfect cell's highest level, moved by r²SCAN's step from its k-point to the true top. The gap of 3.40 eV is HSE06's by our DFT code on r²SCAN's structure, plus the 0.02 eV by which relaxing widened it at the cell's k-point.", "With r²SCAN, VASP also relaxed the states that are stable or nearly so in a larger supercell, of 192 atoms whose images lie 13.0 Å apart, and corrected them likewise. That changed their energies by +0.19 eV at +4 and +0.14 eV at +3. HSE06 wasn't run in that cell, and its energies at those charges are given the same changes.", "As the Fermi level rises through the gap, the defect's charge seems to go from +4 to +3, then +2, then +1, then 0. (+4/+3) lies 3.15 eV above the valence-band top and 0.25 eV below the conduction-band bottom. (+3/+2) isn't settled: at a charge of +2, a further electron may well be held like the one before it, but this method can't show by how much. (+2/+1) isn't settled: at a charge of +2, a further electron may well be held like the one before it, but this method can't show by how much. (+1/0) isn't settled: at a charge of +1, a further electron may well be held like the one before it, but this method can't show by how much. It isn't known whether the defect can turn negative.", "Counting from the valence-band top, the study from r²SCAN's energies, in HSE06's gap of 3.38 eV on r²SCAN's structure, has (+4/+3) at 3.23 eV; (+3/+2) not settled; (+2/+1) not settled; (+1/0) not settled. That study's energy at a charge of +3 isn't plain r²SCAN's, whose self-interaction tends to spread a carrier. The trapped electron's energy is taken from its orbital, as calculated in the same structure without that carrier. Not all of that study's levels are settled.", "At a charge of +3, with one unpaired electron and 71% of the atoms' spin on one Ti, it has 3 O at 1.69 Å, where O had 3 Ti at 1.94 to 1.99 Å (of which 3 Ti are now 2.63 to 3.12 Å away), and lies 1.6 Å off the site. At a charge of +4, it has 3 O at 1.69 Å, where O had 3 Ti at 1.94 to 1.99 Å (of which 3 Ti are now 2.63 to 3.10 Å away), and lies 1.6 Å off the site.", "The defect's own relaxation in HSE06 gained 0.08 eV at +4 and 0.11 eV at +3.", "At a charge of +3 the defect can capture a hole from the valence-band top, which frees 3.15 eV. The atoms then move, by 1.2 amu^½ Å in mass-weighted distance, and give 0.85 eV to phonons, so the emission peaks at 2.30 eV. Of that relaxation, 0.28 eV is the correction for the cell's size, mostly for the ions' polarisation beyond it. The motion and its forces are only those within the cell. By the forces that set off that motion, the phonons' mean energy is 85 meV, and so the Huang–Rhys factor is 10. That makes the band 0.63 eV wide at half its height in the cold, and 0.66 eV at 300 K. The two states' parabolas cross 1.6 eV up, which is the classical barrier to capture without light. Any error in HSE06's gap passes into these energies. Stiff modes rule the phonons' mean energy, so the Huang–Rhys factor is a lower bound. In our one test, HSE06 put the emission of C in GaN 0.6 eV too low.", "No charge more positive than +4 was calculated, though it may reach one, so a level may be missing. Only the nearest neighbours are listed, so longer bonds may be left out.", "This defect has no settled list of stable charges in HSE06 or DD-RSH-CAM, so the functionals aren't compared on those, or on whether it has donor or acceptor levels. The one level that can be compared is (+4/+3): r²SCAN, HSE06 and DD-RSH-CAM put it 96%, 93% and 81% of the way up their gaps, and differ by 15% of the gap. Levels that aren't settled in r²SCAN, HSE06 or DD-RSH-CAM are left out of this comparison, and the functionals may differ more on those. These results aren't independent: each hybrid starts from r²SCAN's structures and spins and tries no other charge, and r²SCAN takes HSE06's band edges.", "The remaining notes are on the crystal's structure and ground state.", "The crystal lies 14 meV per atom above another structure of this formula, a measured one (COD 7206075) in space group I4_1/amd."]}, "run_times": {"this_property": ["Our DFT code, r²SCAN single point (6 atoms, 144 k-points): 5 s on 4 vCPUs (AMD EPYC).", "Our DFT code, HSE06 single point with band energies (6 atoms, 200 k-points, bands at 3 k-points): 17 s on 16 vCPUs (AMD EPYC).", "Our DFT code, r²SCAN single point with band energies (6 atoms, 490 k-points, bands at 4 k-points): 9 s on 4 vCPUs (Intel Xeon).", "Our DFT code, r²SCAN DFPT Γ-point phonons, permittivity and Born charges with their ground state (6 atoms, 216 k-points, further k-points of its own for the field's response): 23 s on 4 vCPUs (AMD EPYC).", "Our DFT code, r²SCAN DFPT Γ-point phonons with their ground state (6 atoms, 882 k-points): 14 s on 16 vCPUs (AMD EPYC).", "pydefect, finite-size charge corrections, 33 runs: 2 to 6 s each on 4 vCPUs (AMD EPYC), summing to 88 s.", "Its runs, timed or not, include those on the perfect crystal, and the semilocal search for the defect's structures."]}}